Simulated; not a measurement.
{"material": "C2/c Pd₅B₂(100) on Fm-3m CoSi₂(111)", "family": "joints between two conductors", "design": {"substrate": "CoSi2", "film": "Pd5B2", "fit": 1}, "method": "One abrupt interface between two stoichiometric slabs in vacuum, at 0 K, with the film strained to the substrate. Indices are on the axes of each space group's standard setting. Each crystal was relaxed beforehand in r²SCAN+rVV10 in VASP. The learned potential PET-MAD ranked its faces and endings, and with D3 chose the arrangement, and but for magnetic metals and some other magnets set the film's thinning and inner displacements and each slab's far face, which DFT holds as they are. r²SCAN+rVV10 in our DFT code (PAW, 480 eV, dipole correction) relaxed up to 6 Å on each side of the interface, and the same atoms of each slab alone, for up to three pairs of endings. The values are those of the pair with the highest work of separation less the cost of its two cuts, which is the potential's less what the bare slabs gain in DFT.", "check_against_measurements": {"summary": "The works were compared with published values for 30 pairs. The 6 pairs of solid elements, whose values rest on estimated surface energies, were 0.27 J/m² off (root mean square), but the 24 of a metal on a carbide, nitride or boride, mostly measured as liquid drops and then raised by 28% (the median by which the solid metals' calculated surface energies exceed their liquids' measured surface tensions), were 1.3 J/m² too high on average, and their differences hardly beat predicting none (1.15 against 1.26 J/m²). The work functions of 41 faces, nearly all of elements, were 0.31 eV off, and 0.11 eV too low on average. Works between other compounds, and the distance, are unchecked. About a fifth of the library was added after this comparison: most of its magnets, ordered alloys and semimetals, every crystal of over 24 atoms, and those with Pr, Nd or a noble gas.", "properties": {"work of separation": {"bar": "missed, with an error in a change of 1.18 J/m², against a bar of 0.45 and 1.44 for predicting no change", "least_change_taken_as_resolved": "1.45 J/m²"}, "contact potential": {"bar": "missed, with an error in a change of 0.41 eV, against a bar of 0.30 and 0.82 for predicting no change", "least_change_taken_as_resolved": "0.45 eV"}}}, "warnings": ["Nothing tests how far the two crystals would react in time, or whether this interface could be grown. Other faces, endings or oxygen contents can give very different values."], "caution": "Some of these results are doubtful; see the notes after them.", "substrate": {"formula": "CoSi2", "space_group": "Fm-3m", "lattice_lengths_A": [5.308, 5.308, 5.308], "face": "(111)", "cells_in_the_ending": 1, "outer_planes_before_relaxing": "Si, Co at 0.8 Å, Si at 1.5 Å", "on_the_relaxed_bare_face": "each element's outermost atom lies at a depth of 0.0 Å for Si and 0.7 Å for Co", "bare_work_function_eV": 5.22}, "film": {"formula": "Pd5B2", "space_group": "C2/c", "lattice_lengths_A": [12.818, 4.963, 5.477], "face": "(100)", "cells_in_the_ending": 1, "outer_planes_before_relaxing": "Pd₂, Pd₂B₂ at 1.3 Å, Pd₂ at 2.7 Å", "on_the_relaxed_bare_face": "each element's outermost atom lies at a depth of 0.0 Å for Pd and 1.5 Å for B", "note": "The lattice lengths are the unstrained crystal's, and the bare levels the strained film's.", "bare_work_function_eV": 4.82}, "fit": "4 cells of Pd₅B₂(100) on 9 of CoSi₂(111), with [021] along [10-1], in 109.8 Å² and 220 atoms; the film is strained by +2.8% and −1.8% in the plane and −0.1% along its normal", "values": {"work_of_separation_J_per_m2": 3.21, "shortest_distance_across_A": 2.25, "contact_potential_eV": -0.4}, "standard_errors": {}, "definitions": {"work_of_separation_J_per_m2": "The energy to part the interface into two relaxed slabs, with the film still strained.", "shortest_distance_across_A": "The shortest distance between an atom of the substrate and one of the film.", "contact_potential_eV": "The film's work function less the substrate's, on the bare faces that join."}, "search": ["the learned potential PET-MAD, with D3's dispersion, relaxed 48 placings of 3 pairs of endings, and has a work of separation of 3.24 J/m² for this one", "CoSi₂ ends, before relaxing and in one cell of its face, in Si, Co at 0.8 Å, Si at 1.5 Å", "Pd₅B₂ ends, before relaxing and in one cell of its face, in Pd₂, Pd₂B₂ at 1.3 Å, Pd₂ at 2.7 Å"], "other_endings": ["in the same DFT with Pd₅B₂ ending in Pd₂, Pd₂B₂ at 1.4 Å, Pd₂ at 2.7 Å, which ranks 0.16 J/m² behind: contact potential −0.37 eV and work of separation 3.12 J/m², with a bare work function of 4.85 eV for Pd₅B₂ and Pd–Si nearest across (its joined cell's furthest atom, of Pd, moved 1.16 Å; less sure, for the start of a reaction or of mixing and a slab that may have changed form)", "in the same DFT with Pd₅B₂ ending in Pd₂B₂, Pd₂ at 1.5 Å, Pd₂ at 2.4 Å, which ranks 0.56 J/m² behind: contact potential −0.33 eV and work of separation 2.67 J/m², with a bare work function of 4.89 eV for Pd₅B₂ and B–Co nearest across (its joined cell's furthest atom, of B, moved 0.69 Å)"], "bonding": "shortest distance across 2.25 Å (Pd–Si, the film's atom first); contacts within 1.17 times their covalent radii and 0.7 Å of both atoms' shortest: Pd–Si 22.8 per nm² at 2.25–2.87 Å, Pd–Co 13.7 per nm² at 2.57–3.06 Å", "structure": {"cell_A": [[11.26, 0.0, 0.0], [-5.63, 9.751, 0.0], [0.0, 0.0, 38.4]], "symbols": "Si Co Si Si Co Si Si Co Si Si Co Si Si Co Si Si Co Si Si Co Si Si Co Si Si Co Si Si Co Si Si Co Si Si Co Si Si Co Si Si Co Si Si Co Si Si Co Si Si Co Si Si Co Si Si Co Si Si Co Si Si Co Si Si Co Si Si Co Si Si Co Si Si Co Si Si Co Si Si Co Si Si Co Si Si Co Si Si Co Si Si Co Si Si Co Si Si Co Si Si Co Si Si Co Si Si Co Si Pd Pd B B Pd Pd Pd Pd B B Pd Pd Pd Pd Pd Pd B B Pd Pd Pd Pd B B Pd Pd Pd Pd Pd Pd B B Pd Pd Pd Pd B B Pd Pd Pd Pd Pd Pd B B Pd Pd Pd Pd B B Pd Pd Pd Pd Pd Pd B B Pd Pd Pd Pd B B Pd Pd Pd Pd Pd Pd B B Pd Pd Pd Pd B B Pd Pd Pd Pd Pd Pd B B Pd Pd Pd Pd B B Pd Pd Pd Pd Pd Pd B B Pd Pd Pd Pd B B Pd Pd Pd Pd", "substrate_atoms": 108, "positions_from_the_learned_potential_A": [[-0.01, 2.17, 7.56], [5.63, 9.75, 8.18], [1.87, 1.08, 8.95], [11.26, 0.0, 10.48], [1.87, 1.08, 11.25], [-0.0, 2.17, 12.02], [1.87, 1.08, 13.54], [0.02, 2.15, 14.37], [5.63, 9.75, 15.16], [0.05, 2.15, 16.65], [5.6, 9.72, 17.54], [1.89, 1.11, 18.1], [-1.88, 5.42, 7.56], [9.38, 3.25, 8.18], [-0.0, 4.33, 8.95], [9.38, 3.25, 10.48], [-0.01, 4.33, 11.25], [-1.88, 5.42, 12.02], [0.02, 4.31, 13.55], [-1.87, 5.39, 14.29], [-1.86, 3.23, 15.07], [-1.89, 5.36, 16.54], [9.4, 3.2, 17.4], [-0.05, 4.36, 17.96], [-3.76, 8.67, 7.56], [7.5, 6.5, 8.18], [-1.88, 7.58, 8.95], [7.5, 6.5, 10.48], [-1.88, 7.58, 11.25], [-3.76, 8.67, 12.02], [-1.89, 7.59, 13.55], [-3.77, 8.69, 14.34], [7.5, 6.5, 14.99], [-3.78, 8.69, 16.63], [7.51, 6.49, 17.2], [-1.86, 7.48, 17.87], [3.75, 2.17, 7.56], [-1.88, 9.75, 8.18], [5.63, 1.08, 8.95], [3.75, 0.0, 10.48], [5.62, 1.08, 11.25], [3.75, 2.17, 12.02], [5.62, 1.08, 13.54], [3.72, 2.16, 14.31], [3.73, 0.01, 15.12], [3.73, 2.17, 16.59], [3.73, 0.0, 17.44], [5.68, 1.24, 17.91], [1.87, 5.42, 7.56], [1.87, 3.25, 8.18], [3.75, 4.33, 8.95], [1.87, 3.25, 10.48], [3.75, 4.33, 11.25], [1.87, 5.42, 12.02], [3.74, 4.33, 13.53], [1.88, 5.41, 14.32], [1.89, 3.25, 15.14], [1.92, 5.4, 16.56], [1.93, 3.3, 17.49], [3.93, 4.32, 18.11], [-0.01, 8.67, 7.56], [-0.0, 6.5, 8.18], [1.87, 7.58, 8.95], [-0.0, 6.5, 10.48], [1.87, 7.58, 11.25], [-0.0, 8.67, 12.02], [1.87, 7.59, 13.55], [-0.02, 8.66, 14.32], [-0.01, 6.49, 15.06], [-0.05, 8.67, 16.58], [0.0, 6.45, 17.36], [1.77, 7.62, 17.93], [7.5, 2.17, 7.56], [1.87, 9.75, 8.18], [9.38, 1.08, 8.95], [7.5, 0.0, 10.48], [9.38, 1.08, 11.25], [7.5, 2.17, 12.02], [9.41, 1.07, 13.55], [7.53, 2.15, 14.27], [1.86, 9.75, 15.06], [7.52, 2.18, 16.51], [1.82, 9.74, 17.35], [9.25, 1.05, 17.91], [5.62, 5.42, 7.56], [5.63, 3.25, 8.18], [7.5, 4.33, 8.95], [5.63, 3.25, 10.48], [7.5, 4.33, 11.25], [5.63, 5.42, 12.02], [7.5, 4.34, 13.53], [5.6, 5.45, 14.27], [5.63, 3.26, 14.92], [5.59, 5.47, 16.53], [5.64, 3.29, 17.1], [7.48, 4.3, 17.97], [3.75, 8.67, 7.56], [3.75, 6.5, 8.18], [5.63, 7.58, 8.95], [3.75, 6.5, 10.48], [5.62, 7.58, 11.25], [3.75, 8.67, 12.02], [5.63, 7.61, 13.54], [3.76, 8.67, 14.34], [3.75, 6.51, 15.11], [3.77, 8.65, 16.58], [3.74, 6.53, 17.46], [5.71, 7.47, 18.13], [8.28, 3.46, 30.84], [7.78, 0.49, 30.84], [6.69, 2.19, 30.38], [-0.96, 3.36, 30.38], [5.18, 1.04, 29.58], [10.05, 1.47, 29.58], [7.56, 1.98, 28.4], [-1.58, 4.0, 28.4], [6.27, 0.87, 27.12], [9.36, 2.33, 27.13], [7.24, 4.56, 27.02], [9.26, 0.15, 27.03], [-1.58, 4.12, 25.75], [7.66, 2.03, 25.75], [10.11, 1.49, 24.74], [5.19, 1.12, 24.71], [8.28, 0.44, 24.29], [7.99, 3.86, 24.3], [-1.63, 4.63, 22.99], [8.13, 2.24, 22.97], [3.9, 9.62, 22.27], [6.89, 4.63, 22.19], [-0.71, 4.05, 21.26], [7.16, 2.76, 21.21], [8.82, 3.52, 20.13], [7.51, 0.98, 20.1], [7.51, 5.96, 19.71], [10.36, 1.26, 19.88], [4.06, 5.89, 30.84], [3.56, 2.93, 30.84], [2.47, 4.62, 30.38], [6.07, 5.79, 30.38], [0.95, 3.47, 29.58], [5.83, 3.91, 29.58], [3.33, 4.41, 28.4], [5.46, 6.44, 28.4], [2.04, 3.3, 27.12], [5.14, 4.77, 27.13], [3.02, 7.0, 27.02], [5.04, 2.58, 27.03], [5.45, 6.55, 25.75], [3.44, 4.47, 25.75], [5.91, 3.96, 24.68], [0.96, 3.59, 24.7], [4.1, 2.91, 24.34], [3.77, 6.3, 24.29], [5.42, 7.04, 23.04], [3.86, 4.7, 22.95], [5.37, 2.32, 22.27], [2.7, 7.11, 22.1], [6.33, 6.43, 21.31], [2.82, 5.25, 21.17], [4.6, 5.89, 20.16], [3.27, 3.38, 20.3], [3.43, 8.52, 19.38], [5.95, 3.37, 19.66], [1.24, 1.02, 30.84], [6.38, 7.81, 30.84], [5.28, 9.5, 30.38], [3.26, 0.92, 30.38], [3.77, 8.35, 29.58], [-2.61, 8.78, 29.58], [-5.11, 9.29, 28.4], [2.64, 1.56, 28.4], [4.86, 8.18, 27.12], [-3.3, 9.64, 27.13], [0.21, 2.13, 27.02], [-3.41, 7.46, 27.03], [2.64, 1.68, 25.75], [-5.0, 9.35, 25.75], [-2.53, 8.78, 24.76], [3.75, 8.43, 24.71], [-4.36, 7.75, 24.35], [0.94, 1.47, 24.36], [2.63, 2.19, 23.05], [-4.53, 9.56, 23.08], [-3.12, 7.17, 22.25], [-0.15, 2.27, 22.37], [3.66, 1.6, 21.37], [0.08, 0.38, 21.41], [1.89, 0.95, 20.45], [5.99, 8.3, 20.4], [0.62, 3.35, 19.89], [-2.53, 8.39, 19.83], [-0.16, 8.33, 30.84], [-0.66, 5.37, 30.84], [-1.76, 7.06, 30.38], [1.85, 8.23, 30.38], [-3.27, 5.91, 29.58], [1.61, 6.35, 29.58], [-0.89, 6.85, 28.4], [1.23, 8.88, 28.4], [-2.18, 5.74, 27.12], [0.92, 7.2, 27.13], [-1.2, 9.44, 27.02], [0.82, 5.02, 27.03], [1.23, 8.99, 25.75], [-0.78, 6.91, 25.75], [1.71, 6.4, 24.65], [-3.28, 5.98, 24.71], [-0.15, 5.34, 24.32], [-0.45, 8.77, 24.29], [1.22, 9.46, 22.94], [-0.35, 7.13, 23.0], [1.07, 4.84, 22.22], [-1.57, 9.51, 22.37], [2.3, 8.94, 21.14], [-1.26, 7.71, 21.23], [0.65, 8.13, 20.21], [-0.92, 5.9, 20.13], [4.77, 0.69, 19.91], [1.91, 5.66, 19.29]], "relaxed_positions_A": [[-0.01, 2.17, 7.56], [5.63, 9.75, 8.18], [1.87, 1.08, 8.95], [11.26, 0.0, 10.48], [1.87, 1.08, 11.25], [-0.0, 2.17, 12.02], [1.85, 1.09, 13.55], [-0.0, 2.17, 14.35], [5.62, 9.76, 15.13], [0.03, 2.16, 16.63], [5.63, 9.74, 17.48], [1.9, 1.13, 18.11], [-1.88, 5.42, 7.56], [9.38, 3.25, 8.18], [-0.0, 4.33, 8.95], [9.38, 3.25, 10.48], [-0.01, 4.33, 11.25], [-1.88, 5.42, 12.02], [-0.01, 4.33, 13.56], [-1.89, 5.41, 14.3], [-1.88, 3.24, 15.07], [-1.9, 5.38, 16.56], [9.38, 3.22, 17.4], [-0.05, 4.37, 17.95], [-3.76, 8.67, 7.56], [7.5, 6.5, 8.18], [-1.88, 7.58, 8.95], [7.5, 6.5, 10.48], [-1.88, 7.58, 11.25], [-3.76, 8.67, 12.02], [-1.9, 7.6, 13.56], [-3.78, 8.7, 14.33], [7.49, 6.51, 15.02], [-3.77, 8.7, 16.62], [7.5, 6.51, 17.27], [-1.84, 7.51, 17.88], [3.75, 2.17, 7.56], [-1.88, 9.75, 8.18], [5.63, 1.08, 8.95], [3.75, 0.0, 10.48], [5.62, 1.08, 11.25], [3.75, 2.17, 12.02], [5.6, 1.09, 13.55], [3.72, 2.17, 14.31], [3.73, 0.01, 15.09], [3.73, 2.18, 16.59], [3.75, 0.01, 17.41], [5.69, 1.2, 17.93], [1.87, 5.42, 7.56], [1.87, 3.25, 8.18], [3.75, 4.33, 8.95], [1.87, 3.25, 10.48], [3.75, 4.33, 11.25], [1.87, 5.42, 12.02], [3.73, 4.34, 13.55], [1.87, 5.43, 14.3], [1.87, 3.26, 15.1], [1.9, 5.41, 16.55], [1.91, 3.3, 17.44], [3.88, 4.34, 18.14], [-0.01, 8.67, 7.56], [-0.0, 6.5, 8.18], [1.87, 7.58, 8.95], [-0.0, 6.5, 10.48], [1.87, 7.58, 11.25], [-0.0, 8.67, 12.02], [1.86, 7.6, 13.55], [-0.03, 8.68, 14.31], [-0.01, 6.5, 15.05], [-0.03, 8.68, 16.57], [0.01, 6.47, 17.34], [1.78, 7.63, 17.96], [7.5, 2.17, 7.56], [1.87, 9.75, 8.18], [9.38, 1.08, 8.95], [7.5, 0.0, 10.48], [9.38, 1.08, 11.25], [7.5, 2.17, 12.02], [9.38, 1.09, 13.56], [7.5, 2.17, 14.29], [1.86, 9.76, 15.05], [7.5, 2.19, 16.54], [1.85, 9.75, 17.34], [9.29, 1.06, 17.89], [5.62, 5.42, 7.56], [5.63, 3.25, 8.18], [7.5, 4.33, 8.95], [5.63, 3.25, 10.48], [7.5, 4.33, 11.25], [5.63, 5.42, 12.02], [7.48, 4.35, 13.54], [5.6, 5.45, 14.29], [5.61, 3.26, 14.97], [5.6, 5.47, 16.56], [5.63, 3.29, 17.19], [7.49, 4.31, 18.01], [3.75, 8.67, 7.56], [3.75, 6.5, 8.18], [5.63, 7.58, 8.95], [3.75, 6.5, 10.48], [5.62, 7.58, 11.25], [3.75, 8.67, 12.02], [5.62, 7.61, 13.55], [3.75, 8.68, 14.32], [3.74, 6.52, 15.1], [3.77, 8.66, 16.58], [3.73, 6.53, 17.44], [5.66, 7.5, 18.15], [8.29, 3.46, 30.9], [7.79, 0.49, 30.9], [6.7, 2.19, 30.45], [-0.95, 3.36, 30.45], [5.18, 1.04, 29.65], [10.06, 1.47, 29.65], [7.56, 1.98, 28.47], [-1.57, 4.0, 28.47], [6.28, 0.87, 27.18], [9.37, 2.33, 27.19], [7.25, 4.56, 27.09], [9.27, 0.15, 27.09], [-1.57, 4.12, 25.81], [7.67, 2.03, 25.82], [10.14, 1.49, 24.79], [5.19, 1.13, 24.77], [8.29, 0.43, 24.36], [8.0, 3.87, 24.35], [-1.62, 4.63, 23.04], [8.14, 2.24, 23.03], [3.9, 9.61, 22.33], [6.9, 4.62, 22.27], [-0.67, 4.04, 21.31], [7.17, 2.75, 21.27], [8.85, 3.48, 20.18], [7.49, 0.99, 20.12], [7.52, 5.94, 19.79], [10.33, 1.18, 19.91], [4.07, 5.89, 30.9], [3.57, 2.93, 30.9], [2.48, 4.63, 30.45], [6.08, 5.79, 30.45], [0.96, 3.48, 29.65], [5.84, 3.91, 29.65], [3.34, 4.41, 28.47], [5.47, 6.44, 28.47], [2.05, 3.31, 27.18], [5.15, 4.77, 27.19], [3.03, 7.0, 27.09], [5.05, 2.59, 27.09], [5.46, 6.55, 25.81], [3.45, 4.47, 25.82], [5.93, 3.96, 24.75], [0.95, 3.59, 24.76], [4.12, 2.92, 24.38], [3.77, 6.31, 24.35], [5.43, 7.03, 23.1], [3.86, 4.7, 23.01], [5.36, 2.3, 22.32], [2.66, 7.11, 22.18], [6.32, 6.4, 21.36], [2.83, 5.27, 21.22], [4.6, 5.91, 20.18], [3.27, 3.4, 20.35], [3.37, 8.47, 19.48], [5.96, 3.4, 19.74], [1.25, 1.02, 30.9], [6.38, 7.81, 30.9], [5.29, 9.5, 30.45], [3.27, 0.92, 30.45], [3.78, 8.35, 29.65], [-2.6, 8.78, 29.65], [-5.1, 9.29, 28.47], [2.65, 1.56, 28.47], [4.87, 8.18, 27.18], [-3.29, 9.64, 27.19], [0.22, 2.13, 27.09], [-3.4, 7.46, 27.09], [2.65, 1.68, 25.81], [-5.0, 9.35, 25.82], [-2.51, 8.79, 24.82], [3.75, 8.43, 24.78], [-4.34, 7.74, 24.41], [0.95, 1.47, 24.43], [2.63, 2.18, 23.11], [-4.53, 9.55, 23.13], [-3.13, 7.16, 22.31], [-0.15, 2.25, 22.39], [3.64, 1.6, 21.43], [0.09, 0.36, 21.47], [1.87, 0.95, 20.47], [5.99, 8.29, 20.44], [0.59, 3.34, 19.88], [-2.51, 8.36, 19.86], [-0.16, 8.33, 30.9], [-0.65, 5.37, 30.9], [-1.75, 7.06, 30.45], [1.86, 8.23, 30.45], [-3.26, 5.91, 29.65], [1.62, 6.35, 29.65], [-0.88, 6.85, 28.47], [1.24, 8.88, 28.47], [-2.17, 5.74, 27.18], [0.93, 7.21, 27.19], [-1.19, 9.44, 27.09], [0.82, 5.02, 27.09], [1.24, 8.99, 25.81], [-0.77, 6.91, 25.82], [1.72, 6.39, 24.74], [-3.28, 5.99, 24.78], [-0.14, 5.34, 24.37], [-0.45, 8.79, 24.35], [1.22, 9.47, 23.0], [-0.34, 7.13, 23.06], [1.08, 4.8, 22.28], [-1.58, 9.49, 22.4], [2.26, 8.95, 21.2], [-1.27, 7.66, 21.29], [0.61, 8.15, 20.25], [-0.9, 5.86, 20.2], [4.72, 0.72, 19.94], [1.91, 5.68, 19.35]], "largest_force_eV_per_A": 0.032}, "notes_on_the_results": {"warnings": ["The joined cell has rearranged, moving an atom of Pd in Pd₅B₂ by 1.5 Å, and another search could end elsewhere.", "Alone, the slab of Pd₅B₂ has rearranged, moving an atom of Pd by 1.3 Å, much as in the joined cell. Its bare levels are that slab's, and the work is measured against it."]}, "run_times": ["structure search with the learned potential PET-MAD and D3 (220 atoms): 589 s on 16 vCPUs (AMD EPYC).", "r²SCAN+rVV10 relaxation of a slab in our DFT code, 7 runs (108 to 220 atoms): 81 to 601 s each on 16 vCPUs (Intel Xeon).", "r²SCAN+rVV10 single point of a slab in our DFT code, 3 runs (220 atoms): 271 to 316 s each on 60 vCPUs (AMD EPYC).", "r²SCAN+rVV10 single point of a slab in our DFT code, 4 runs (108 to 112 atoms): 49 to 230 s each on 16 vCPUs (AMD EPYC, Intel Xeon)."]}